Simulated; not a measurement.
{"formula": "C17H12FNO3", "space_group": "P2_1", "property": "band gap", "method": {"name": "HSE06, without phonons or spin–orbit coupling, but for the values that name the coupling", "program": "dft", "known_error": ""}, "notes": ["Coordinates of k are in the reciprocal axes of the conventional cell."], "values": {"band_gap_eV": 3.63, "gap_type": "indirect", "valence_top_at": "Γ", "conduction_bottom_at": "zone-boundary point k = (0.5, 0, 0)", "least_direct_gap_eV": 3.71, "least_direct_gap_at": "Γ", "band_gap_with_spin_orbit_eV": 3.63}, "structure": {"cell": {"a": 3.678, "b": 19.624, "c": 8.827, "beta": 91.51}, "sites": [["C", "2a", 0.0282, 0, 0.3055], ["C", "2a", 0.0155, 0.5091, 0.8492], ["C", "2a", 0.0924, 0.957, 0.056], ["C", "2a", 0.1757, 0.9415, 0.3688], ["C", "2a", 0.242, 0.8968, 0.1149], ["C", "2a", 0.2065, 0.2739, 0.4621], ["C", "2a", 0.2195, 0.2046, 0.4209], ["C", "2a", 0.282, 0.8899, 0.2721], ["C", "2a", 0.3362, 0.7732, 0.0652], ["C", "2a", 0.3537, 0.8415, 0.0131], ["C", "2a", 0.3112, 0.3239, 0.3637], ["C", "2a", 0.3363, 0.1863, 0.2803], ["C", "2a", 0.4369, 0.7225, 0.9696], ["C", "2a", 0.4081, 0.0334, 0.7127], ["C", "2a", 0.4351, 0.3071, 0.2182], ["C", "2a", 0.4434, 0.2367, 0.1771], ["C", "2a", 0.4472, 0.1318, 0.8604], ["H", "2a", 0.0523, 0.9616, 0.9347], ["H", "2a", 0.1392, 0.5553, 0.8935], ["H", "2a", 0.1098, 0.2874, 0.5732], ["H", "2a", 0.1358, 0.1663, 0.5008], ["H", "2a", 0.2059, 0.9364, 0.4907], ["H", "2a", 0.1143, 0.039, 0.7062], ["H", "2a", 0.2319, 0.7609, 0.1751], ["H", "2a", 0.2985, 0.3774, 0.3943], ["H", "2a", 0.405, 0.8445, 0.3205], ["H", "2a", 0.3481, 0.1332, 0.2474], ["H", "2a", 0.4739, 0.5549, 0.3887], ["H", "2a", 0.4829, 0.9801, 0.729], ["O", "2a", 0.2496, 0.1635, 0.7757], ["O", "2a", 0.4024, 0.6543, 0.0072], ["O", "2a", 0.4476, 0.5676, 0.1542], ["N", "2a", 0.4623, 0.8579, 0.876], ["F", "2a", 0.0816, 0.5503, 0.601]], "relaxed_in": "r²SCAN+rVV10", "starting_structure": "a measured one from the Crystallography Open Database"}, "ground_state": {"method": "r²SCAN+rVV10", "program": "dft", "energy_above_hull_meV_per_atom": 254, "band_gap_eV": 2.96, "magnetic_order": "none"}, "notes_on_the_results": {"notes": ["Spin–orbit coupling doesn't change the gap in r²SCAN on this structure, and so is taken not to change HSE06's.", "The remaining notes are on the crystal's structure and ground state.", "Its volume ends 7% smaller than in the measured structure from which it began. The calculation leaves out thermal and zero-point expansion."]}, "run_times": {"this_property": ["HSE06 single point with band energies (68 atoms, 18 k-points, bands at 6 k-points): 64 s on 32 vCPUs (Intel Xeon).", "r²SCAN single point, 2 runs (68 atoms): 15 s (16 k-points) and 72 s (60 k-points) on 16 vCPUs (Intel Xeon).", "r²SCAN single point with band energies, 2 runs (68 atoms, 16 k-points): 33 s (bands at 10 k-points) and 40 s (bands at 40 k-points) on 16 vCPUs (Intel Xeon).", "r²SCAN+SOC single point with band energies (68 atoms, 16 k-points, with a search for the band edges over many further k-points): 97 s on 16 vCPUs (AMD EPYC).", "Together these used 1.7 vCPU-hours.", "Of these, the runs added for a study of the band edges with spin–orbit coupling (methods run: r²SCAN, r²SCAN+SOC) used 69 vCPU-minutes.", "A calculation may also rest on runs that weren't added for it."]}}